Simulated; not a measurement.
{"formula": "CsPb2PuO6", "space_group": "R3", "property": "relaxed structure and formation energy", "method": {"name": "r²SCAN", "program": "dft", "known_error": "On compounds of Pa to Cm in our tests, with or without rVV10, it missed over 50 measured formation enthalpies by 0.07 to 0.08 eV per atom and 147 volumes by 2.2% on average."}, "notes": ["The values with spin–orbit coupling rest on a further run, with no atom moved and the spins started along c. All the others leave it out. With Pa to Cm we haven't tested the coupling's effect on the formation energy against measurement, and it can differ much between functionals and between programs.", "The hull is built from a list of measured and predicted phases of these elements, in the same method. Most of those were relaxed by a learned potential and then loosely by DFT, which in a few left the potential's cell as it was.", "In our tests the cohesive energies of Th to Cm missed by up to 1 eV per atom.", "Without spin–orbit coupling, which lowers free atoms of Tl, Pb, Bi and Po, the cohesive energy is too high.", "The density takes Pu's mass number as 244.", "A label such as Pb1 counts that element's sites, in the structure's order.", "The formation energy is relative to bcc Cs, fcc Pb, distorted δ-Pu (not its usual form, antiferromagnetic in r²SCAN, unlike the real metal) and O₂ molecules.", "Our list of phases has no other structure of this formula, so none was compared.", "A partly filled 5f shell has several states in r²SCAN, and a calculation can end in one that is up to 0.1 eV per atom above the lowest, with another gap and another ranking of the magnetic orders.", "The moments on plutonium are the spins alone, without the orbital moment, which opposes the spin and is usually as large or larger. The real moments on plutonium, and their order, may be quite different, or they may vanish.", "Plutonium has no stable isotope, so this crystal is radioactive.", "Its gap is called direct or indirect in the zone of the magnetic cell, which is twice as large as the crystal's primitive cell and folds its bands. r²SCAN puts the filled 5f levels of plutonium too high and the empty ones too low, so the real gap may be much wider than r²SCAN's, as it was by 1.5 to 2 eV in our tests of three dioxides.", "With spin–orbit coupling a gap in r²SCAN is usually too narrow, so it needn't be nearer the real one than the gap without.", "r²SCAN can choose the wrong magnetic order, or give one to a crystal that really has none."], "caution": "Some of these results are doubtful; see the notes after them.", "values": {"formation_energy_eV_per_atom": -1.855, "energy_above_hull_meV_per_atom": 107, "cohesive_energy_eV_per_atom": 4.52, "band_gap_eV": 1.57, "gap_is_direct": false, "least_direct_gap_eV": 1.6, "density_g_per_cm3": 7.34, "volume_Å3_per_atom": 20.08, "magnetic_order": "antiferromagnetic", "kind_of_order_is_decided_in_this_method": false, "net_moment_μB_per_formula_unit": 0.0, "formation_energy_with_spin_orbit_eV_per_atom": -1.861, "band_gap_with_spin_orbit_eV": 1.1, "dimensions_of_bonding": 3, "is_polar": true, "nearest_neighbours_Å": {"Pu–O": 2.01, "Pb–O": 2.26, "Cs–O": 2.98}, "neighbours": {"Cs": "9 O (3 at 2.98, 3 at 3.39 and 3 at 3.65 Å) [3 more O at 4.11 Å]", "Pb1": "6 O (3 at 2.31 and 3 at 2.91 Å) [PbO₃ trigonal pyramid]", "Pb2": "3 O at 2.26 Å [PbO₃ trigonal pyramid]", "Pu": "6 O at 2.01 Å [PuO₆ octahedron, angles 86 to 93°]", "O1": "1 Pu at 2.01 Å, 2 Pb at 2.26 and 2.91 Å and 1 Cs at 3.65 Å", "O2": "1 Pu at 2.01 Å, 1 Pb at 2.31 Å and 2 Cs at 2.98 and 3.39 Å"}, "shortest_distances_of_other_pairs_Å": {"Pb–Pu": 3.54, "Cs–Pb": 3.99}, "lowest_mixture_of_other_formulas": [{"formula": "Pb3O4", "space_group": "P4_2/mbc", "share_of_atoms": 0.467, "formation_energy_eV_per_atom": -1.166, "structure_is_from": "the Materials Project"}, {"formula": "Cs2Pu2O7", "space_group": "C2/m", "share_of_atoms": 0.367, "formation_energy_eV_per_atom": -2.598, "structure_is_by_analogy": true}, {"formula": "Cs2PuO4", "space_group": "I4/mmm", "share_of_atoms": 0.117, "formation_energy_eV_per_atom": -2.454, "structure_is_from": "the Materials Project"}, {"formula": "PuO2", "space_group": "Fm-3m", "share_of_atoms": 0.05, "formation_energy_eV_per_atom": -3.581, "structure_is_from": "the Materials Project"}], "energy_above_that_mixture_meV_per_atom": 107}, "structure": {"cell": {"a": 6.121, "c": 18.559}, "sites": [["Cs", "3a", 0, 0, 0], ["Pb", "3a", 0, 0, 0.2178], ["Pb", "3a", 0, 0, 0.7663], ["Pu", "3a", 0, 0, 0.5577], ["O", "9b", 0.0211, 0.4576, 0.1653], ["O", "9b", 0.145, 0.7845, 0.287]], "relaxed_in": "r²SCAN", "before_relaxation": {"source": "a calculated one from the Alexandria database", "space_group": "R3", "cell": {"a": 6.215, "c": 18.511}, "sites": [["Cs", "3a", 0, 0, 0], ["Pb", "3a", 0, 0, 0.2106], ["Pb", "3a", 0, 0, 0.7575], ["Pu", "3a", 0, 0, 0.5437], ["O", "9b", 0.0315, 0.4217, 0.15], ["O", "9b", 0.1201, 0.7456, 0.2743]]}}, "notes_on_the_results": {"notes": ["DFT reaches this structure both by itself and after a learned potential has taken the relaxation's first steps. No distortion of lower symmetry was looked for, except any that an order of spins or orbitals brings, so the crystal may be unstable against one.", "Through its 6 O, Pb1 shares edges with 3 Pu, and corners with 3 Pb (Pb–O–Pb 106°). Through its 3 O, Pb2 shares corners with 3 Pb (Pb–O–Pb 106°) and 3 Pu. Through its 6 O, Pu shares edges with 3 Pb, and corners with 3 Pb. That count leaves out Cs.", "The strongest bonds, judged by their lengths, form a three-dimensional network only if contacts that aren't among the listed neighbours are counted too, of which the shortest is Cs–Pb at 3.99 Å.", "The magnetic order is undecided, since the lowest states are too close to rank with confidence."]}, "run_times": {"relaxation_and_ground_state": ["The learned potential PET-OMat, first guess at the structure, which DFT may not use (10 atoms): 11 s on 4 vCPUs (AMD EPYC).", "r²SCAN single point, 7 runs: from 11 s (10 atoms, 50 k-points, light settings) to 58 s (10 atoms, 200 k-points, spin-polarised) on 4 vCPUs (Intel Xeon), summing to 4.2 min.", "r²SCAN single point, 8 runs (spin-polarised): from 17 s (10 atoms, 4×4×4 k-mesh) to 3.1 min (20 atoms, 100 k-points) on 16 vCPUs (Intel Xeon), summing to 7.8 min.", "r²SCAN relaxation, 2 runs (10 atoms, spin-polarised, 10 steps): 74 s (50 k-points) and 84 s (4×4×4 k-mesh) on 16 vCPUs (Intel Xeon).", "r²SCAN single point with band energies, 5 runs (20 atoms, spin-polarised): from 29 s (18 k-points, bands at 14 k-points) to 4.2 min (100 k-points, bands at 87 k-points) on 16 vCPUs, summing to 13 min.", "r²SCAN+SOC single point with band energies, 2 runs (20 atoms, 18 k-points): 3.5 min (bands at 14 k-points) and 51 min (with a search for the band edges over many further k-points) on 16 vCPUs (Intel Xeon).", "Together these used 21 vCPU-hours."]}}